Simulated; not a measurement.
{"formula": "SrMo(BO3)2", "space_group": "R-3", "property": "refractive index and optical absorption", "method": {"name": "r²SCAN+U by independent particles, moved to HSE06's gap, without excitons, local fields, phonons or spin–orbit coupling", "program": "our DFT code", "known_error": "We have no test on magnets, and in our tests on 54 other crystals with direct gaps over 1.2 eV, it missed the refractive index measured below the gap by 3% on average."}, "notes": ["Those differ slightly, which adds to the error of any difference between the runs, and can by itself fail a check.", "In a magnet one shift for all transitions is crude, and those within an ion's own shell, which colour many such crystals, are missing.", "The onsets share the error of HSE06's gap. In our one test on a magnet of a 4d or 5d metal HSE06's gap was about 2 eV wider than the measured one, and in 44 magnetic insulators of 3d metals it missed by 0.7 eV on average.", "Coordinates of k are in the reciprocal axes of the conventional cell.", "The remaining notes are on the crystal's structure and ground state.", "The gap in r²SCAN+U may be too narrow, but a U on Mo or W can also open a gap in a crystal that is really a metal.", "r²SCAN+U can choose the wrong magnetic order, or give one to a crystal that really has none."], "caution": "Some of these results are doubtful; see the notes after them.", "values": {"refractive_index_at_long_wavelengths": 1.91, "electronic_permittivity": 3.65, "refractive_index_at_589_nm": 2.18, "refractive_index_at_589_nm_by_polarisation": {"across c": 2.25, "along c": 2.04}, "birefringence_at_long_wavelengths": 0.12, "birefringence_at_589_nm": 0.217, "abbe_number": null, "onset_of_direct_absorption_at_1_per_μm_eV": 2.08, "onset_above_band_gap_eV": 0.35, "onset_of_direct_absorption_at_10_per_μm_eV": 4.37, "direct_absorption_at_589_nm_per_μm": 2.9, "efficiency_of_an_ideal_solar_cell_0.5_μm_thick_by_direct_absorption_percent": 7.4}, "structure": {"cell": {"a": 4.938, "c": 16.734}, "sites": [["Sr", "3a", 0, 0, 0], ["Mo", "3b", 0, 0, 0.5], ["B", "6c", 0, 0, 0.2363], ["O", "18f", 0.034, 0.4151, 0.9053]], "relaxed_in": "r²SCAN+U (U = 2.7 eV on Mo)", "starting_structure": "a calculated one from the Alexandria database"}, "ground_state": {"method": "r²SCAN+U", "program": "our DFT code", "energy_above_hull_meV_per_atom": 39, "magnetic_order": "ferromagnetic", "kind_of_order_is_decided_in_this_method": false}, "repeats": [{"of": "an absorption spectrum", "report": ["Where the record gives no value, any figure that this repeat has for it isn't a value either.", "Optical spectrum by independent particles, in VASP with r²SCAN+U, on the structure that r²SCAN+U relaxed in our DFT code, without excitons, local fields, phonons or spin–orbit coupling. It takes from our DFT code what the highest bands add to ε₁. VASP's own direct gap at our DFT code's k-point is 1.67 eV, against 1.76 in our DFT code. VASP's spectrum is moved to the first run's gaps in HSE06, which weren't repeated here. VASP's usual k-meshes left some of the spectrum's values unsettled, so they are all from a denser run.", "It gives: Kane energy of the transition across the least direct gap, 0.03 eV; photon energy at which absorption reaches 1 per μm, 2.08 eV; height of the onset of absorption above the band gap, 0.35 eV; absorption coefficient at 589 nm, 3.20 per μm; spread of the onset of absorption between polarisations, 0.01 eV; refractive index at 589 nm, 2.17; electronic permittivity by independent particles, 3.60; long-wave birefringence by independent particles, 0.114; limiting solar efficiency of a film 500 nm thick, 6.3%.", "What follows moves so much on a coarser k-mesh that VASP's result doesn't count as converged, and so it is set aside: birefringence at 589 nm, 0.229 (0.239 on the coarser)."]}], "notes_on_the_results": {"notes": ["Every transition is moved up by 0.32 eV, which makes the least direct gap 2.08 eV, as in HSE06. The band gap in HSE06 is 1.73 eV, and without phonons nothing is absorbed between the two.", "The transition across r²SCAN+U's least direct gap, at a point near k = (0.31, 0, 0.44), is weak: its Kane energy 2|p|²/m is 0.03 eV, as a mean over polarisations (0.04 across c and 0.02 along c). No transition at that point up to 3.0 eV higher has a mean Kane energy of 1 eV.", "The polarisations' onsets lie close together: their spread, from where one reaches 1 per μm to where all do, is 0.01 eV.", "Up to 9 eV, the mean ε₂, smoothed, has 5 peaks, of which the lowest in energy and the most prominent are 0.71 at 2.2 eV, 1.8 at 4.8 eV, 2.4 at 5.8 eV and 3.3 at 8.4 eV.", "Light of 589 nm lies above the direct gap, so the index there is the real part of a complex one, which we haven't tested and which can change fast with the wavelength. The mean index doesn't rise from 656 nm to 486, where it is 2.00 and 1.92, so it has no Abbe number.", "Sunlight (AM1.5G) offers 21.8 mA/cm² above the band gap of 1.73 eV, of which a film 500 nm thick on a mirror, with no reflection at its front, absorbs 5.8 by direct transitions. With only the radiative loss of a perfect absorber with that gap, a film's efficiency would be 7.4%. With so indirect a gap a real film also absorbs with a phonon's help, as silicon does, and could be far more efficient.", "HSE06 can hold up moments and open a false gap in a compound of a 4d or 5d metal that is really a metal, as many ruthenates and molybdates are.", "The remaining notes are on the crystal's structure and ground state.", "The magnetic order is undecided, since the lowest states are too close to rank with confidence.", "The gap depends on the order: in r²SCAN+U and on the same k-points, another state, with opposed spins and no net moment, has a gap that is 0.10 eV wider."]}, "run_times": {"this_property": ["Our DFT code, HSE06 single point with band energies (10 atoms, 81 k-points, bands at 4 k-points, spin-polarised): 28 s on 16 vCPUs (AMD EPYC).", "Our DFT code, PBEsol+U single point, 2 runs (10 atoms, 25 k-points, spin-polarised): 5 s each on 4 vCPUs (AMD EPYC).", "Our DFT code, PBEsol+U search for the lowest filling of the orbitals (10 atoms, 25 k-points, spin-polarised, light settings): 15 s on 4 vCPUs (AMD EPYC).", "Our DFT code, HSE06 single point with band energies (10 atoms, 81 k-points, bands at 4 k-points, spin-polarised): 75 s on 16 vCPUs (AMD EPYC).", "Our DFT code, r²SCAN+U single point with independent-particle optics, 2 runs (10 atoms, 8×8×8 k-mesh, spin-polarised): 24 s (1 k-point for the optics, 25 empty bands) and 3.7 min (38 empty bands) on 16 vCPUs (AMD EPYC).", "Together these used 95 vCPU-minutes."]}}